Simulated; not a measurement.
{"formula": "FePd3", "space_group": "P6_3/mmc", "property": "magnetic ground state among collinear orders", "method": {"name": "r²SCAN", "program": "dft", "known_error": "On metals of V to Ni other than oxides and halides in our tests, it told rightly whether a magnet has a net moment or is an antiferromagnet in 82 of 96, made strong magnets' net moments 14% too large on average, and gave moments to 13 of 22 that have no magnetic order. Its competing phases and elements may have used any of our builds. Put on one zero, their energies agreed within 0.13 meV per atom in nine of ten, but about one magnetic run in fifty ended in another state."}, "notes": ["The moments are spins alone, and a site's is that within a sphere whose radius is about 0.4 of its atom's shortest bond.", "Moments that are too large can reverse the polarisation's sign, as they do in iron.", "r²SCAN puts the magnetic metals Cr, Fe and Co too low in energy beside many of their compounds, so one that has been made can seem unstable, most of all where that element is among its competing phases.", "In our tests r²SCAN made most magnetic metals' net moments too large, a few by over half. A weak moment can be several times too large, and even a large one may not be real."], "caution": "Some of these results are doubtful; see the notes after them.", "structure": {"cell": {"a": 5.496, "c": 4.402}, "sites": [["Fe", "2c", "1/3", "2/3", 0.25], ["Pd", "6h", 0.831, 0.662, 0.25]], "relaxed_in": "r²SCAN", "starting_structure": "a calculated one from the Alexandria database"}, "values": {"magnetic_order": "ferromagnetic", "kind_of_order_is_decided_in_this_method": true, "net_moment_μB_per_formula_unit": 4.29, "magnetisation_T": 0.87, "site_moments_μB": {"Fe": 3.55, "Pd": 0.3}, "spin_polarisation_at_fermi_level_percent": -41, "list_of_orders": [{"order": "parallel spins", "energy_meV_per_magnetic_atom": 0}, {"order": "spins opposed in 1/3 of the Fe–Fe pairs at 3.86 Å, 2/3 at 5.50 Å and all at 6.72 Å", "energy_meV_per_magnetic_atom": 88}, {"order": "spins opposed in 1/3 of the Fe–Fe pairs at 3.86 Å, 2/3 at 5.50 Å and 2/3 at 6.72 Å", "energy_meV_per_magnetic_atom": 93}, {"order": "spins opposed in 2/3 of the Fe–Fe pairs at 3.86 Å, 2/3 at 5.50 Å and none at 6.72 Å", "energy_meV_per_magnetic_atom": 105}, {"order": "spins opposed in all of the Fe–Fe pairs at 3.86 Å, none at 5.50 Å and all at 6.72 Å", "energy_meV_per_magnetic_atom": 134}]}, "measured": ["Measured on FePd3 (ordered AuCu3 type, Pm-3m): ordered moment 2.73 μB (for Fe).", "Measured on FePd3 (Cu3Au type, Pm-3m): ordered moment 0.42 μB (for Pd, atomically ordered, neutron diffraction).", "Measured on FePd3 (Cu3Au type, Pm-3m): ordered moment 3.1 μB (for Fe, atomically ordered, neutron diffraction).", "Measured on FePd3 (Cu3Au type, Pm-3m): ordered moment 0.34 μB (for Pd).", "Measured on FePd3 (AuCu3 type, Pm-3m): ordered moment 2.73 μB (for Fe, literature value, atomic order possibly incomplete).", "Measured on FePd3 (Cu3Au type, Pm-3m): ordered moment 0.51 μB (for Pd, ordered state).", "Measured on FePd3 (Pm-3m): saturation moment per atom 1.1 μB (magnetic induction).", "Measured on FePd3 (Cu3Au type, Pm-3m): saturation moment per atom 1 μB (approximate value).", "Measured on FePd3 (Cu3Au type (L1_2), Pm-3m): saturation moment per atom 0.975 μB.", "Measured on FePd3 (Cu3Au type, Pm-3m): saturation moment per atom 1.09 μB (0 K, ordered state)."], "ground_state": {"method": "r²SCAN", "program": "dft", "energy_above_hull_meV_per_atom": 10}, "notes_on_the_results": {"notes": ["By their coarse meshes of k-points, the list's energies can be several meV off.", "The polarisation is averaged over about 0.1 eV, and is negative since it favours the minority spin.", "Another structure of this formula, one from the Materials Project in space group Pm-3m, lies 8 meV per atom below the crystal.", "This is the lowest state found from nine collinear starts. The list's distances and energies, per Fe, are from rougher runs with fewer k-points, on the structure relaxed from parallel spins. With the two compared states relaxed and with the full k-points, the best other state lies 87 meV per Fe higher. The list leaves out further states, from +137 up."]}}